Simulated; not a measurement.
{"formula": "Fe3O4", "space_group": "Fd-3m", "property": "sound speeds, the Debye temperature, and rough estimates of the thermal conductivity", "method": {"name": "Christoffel's equation for sound, starting from the crystal as relaxed in rVV10", "program": "VASP 6.6.1", "run_in": "rVV10", "by_quantity": ["Debye temperature, longitudinal speed of sound, transverse speed of sound: rVV10, from the elastic constants"], "in_general": "The elastic constants, from strained cells in the ground state's own method, give the speeds and the Debye temperature. Cahill's model gives the conductivity of a glass, and Slack's formula a rough one for the crystal, with no scattering calculated and the anharmonicity guessed from Poisson's ratio. In our test on 51 measured crystals, with r²SCAN's elastic constants, Slack's was typically off by a factor of 2.6, either way. The ground state's own program gives the stresses. Our own scripts fit the elastic constants to them, and apply the published formulas.", "caveats": ["The ground state's runs didn't search the filling of the open d or f shell, so a state of lower energy, perhaps with a gap, may have been missed."]}, "structure": {"origin_choice": 2, "cell": {"a": 8.415}, "sites": [["Fe", "8a", 0.125, 0.125, 0.125], ["Fe", "16d", 0.5, 0.5, 0.5], ["O", "32e", 0.2545, 0.2545, 0.2545]], "relaxed_in": "rVV10", "starting_structure": "a measured one from the Crystallography Open Database"}, "values": {"longitudinal_sound_speed_of_a_polycrystal_in_km/s": 6.83, "shear_sound_speed_of_a_polycrystal_in_km/s": 3.21, "Debye_mean_of_the_sound_speeds_in_km/s": 3.61, "highest_sound_speed_in_any_direction_in_km/s": 6.94, "lowest_sound_speed_in_any_direction_in_km/s": 2.97, "acoustic_impedance_of_a_polycrystal_in_MRayl": 35.3, "Debye_temperature_from_the_elastic_constants_in_K": 489, "least_lattice_thermal_conductivity_at_300_K_by_Cahill's_model_in_W/(m_K)": 1.23, "lattice_thermal_conductivity_at_300_K_by_Slack's_formula_in_W/(m_K)": null}, "notes_on_the_results": {"notes": ["Sound, from the elastic constants by VASP's rVV10: in a polycrystal 6.83 km/s lengthwise and 3.21 in shear, from a bulk modulus of 170 GPa, a shear modulus of 53.2 GPa and a density of 5.16 g/cm³. Its acoustic impedance is 35.3 MRayl.", "The three waves' speeds in km/s are 6.69, 3.38 and 3.38 along a. Over all directions they range from 2.97 to 6.94.", "Debye temperature: 489 K, from a mean speed of 3.61 km/s, which is over the single crystal's directions and weights the slowest waves most.", "Cahill's model gives 1.23 W/(m K) at 300 K for the conductivity that its lattice would have as a glass, which is roughly the least that it could have.", "In rVV10 it is a metal, whose electrons carry and scatter heat, so Slack's estimate is left out."]}, "run_times": {"this_calculation": ["The learned potential PET-OMat, finite-difference Hessian to precondition DFT's relaxation, 3 runs (14 atoms): 7 to 8 s each on 4 vCPUs (Intel Xeon), summing to 23 s.", "VASP, rVV10 relaxation in a fixed cell for the elastic constants, 3 runs (14 atoms, 10×10×10 k-mesh, spin-polarised): from 13 min (3 steps) to 76 min (6 steps) on 16 vCPUs (AMD EPYC), summing to 2.5 h.", "Together these used 40 vCPU-hours."]}}